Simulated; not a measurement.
{"formula": "Mg2CrGa3", "space_group": "Cmcm", "property": "magnetic moments under pressure", "method": {"name": "r²SCAN, from cells of slightly less and more volume with the shape and atoms relaxed, at 0 K", "program": "dft", "known_error": "In our tests of r²SCAN on three strongly magnetic metals, the net moment's fall with pressure was within 12% of the measured one in two of them, but three times too small in YFe₂, and in 29 crystals whose d ln m/d ln V was 1 or more, another meta-GGA found no magnetic order in half, and typically differed by a factor of two in the rest."}, "notes": ["The remaining notes are on the crystal's structure and ground state.", "r²SCAN can give a metal moments that are too large, or that the real one lacks, and can choose the wrong order."], "structure": {"cell": {"a": 5.483, "b": 8.761, "c": 8.594}, "sites": [["Mg", "8f", 0, 0.3253, 0.0674], ["Cr", "4c", 0, 0.8391, 0.25], ["Ga", "4a", 0, 0, 0], ["Ga", "8g", 0.2357, 0.5863, 0.25]], "relaxed_in": "r²SCAN", "starting_structure": "a calculated one, made by putting other elements into a structure from the Materials Project or the Crystallography Open Database and relaxing it with the learned potential PET-OMat"}, "values": {"log_moment_slope_with_log_volume": 1.01, "hydrostatic_bulk_modulus_GPa": 68.9}, "ground_state": {"method": "r²SCAN", "program": "dft", "energy_above_hull_meV_per_atom": 0, "magnetic_order": "antiferromagnetic"}, "notes_on_the_results": {"notes": ["With 2% less and more volume (steps of 0.02 in ln V), and the shape and atoms relaxed, in the same magnetic order, the pressure changes by +1.44 and −1.32 GPa, which is a bulk modulus of 68.9 GPa. Each 1% of volume changes a by 0.40%, b by 0.26% and c by 0.33%.", "The integral of the spin density's size, which is 0.69 μB per atom, changes by −2.06% when squeezed and by +1.98% when stretched, so d ln m/d ln V is 1.01."]}, "run_times": {"this_property": ["r²SCAN relaxation in a fixed cell, 6 runs (24 atoms, 224 k-points, spin-polarised): from 55 s (2 steps) to 3.0 min (4 steps) on 16 vCPUs, summing to 9.0 min."]}}